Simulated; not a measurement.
{"formula": "V2MoO8", "space_group": "Cm", "property": "Pockels effect", "method": {"name": "r²SCAN perturbation theory for χ⁽²⁾, the Raman tensors and the Born charges, and r²SCAN+rVV10 finite displacements for the vibrations at Γ, in a clamped cell at 0 K and at low optical frequency", "program": "The DFT code, with our own scripts for combining those by Veithen, Gonze and Ghosez's formula", "known_error": "In our tests of χ⁽²⁾, from which the electrons' part follows, on CdTe, ZnGeP₂, GaAs and ZnO, whose gaps in r²SCAN are under 1.5 eV, the largest entries were 1.2, 1.2, 1.35 and 3.2 times those measured with infrared light (ZnO's by Zu et al., arXiv:2304.14532), and a smaller entry was far rougher."}, "notes": ["The electrons' response keeps r²SCAN's own gap, which is about 1.3 eV on its k-mesh, though a mesh can miss the band edges. The electrons' part of r doesn't rest on the vibrations, and is given for its own best directions.", "Here x lies along a, and z is normal to a and b.", "The remaining notes are on the crystal's structure and ground state.", "The gap in r²SCAN+rVV10 is typically 20 to 30% too narrow, by our tests."], "structure": {"cell": {"a": 18.887, "b": 3.633, "c": 4.149, "beta": 89.89}, "sites": [["V", "2a", 0, 0, 0], ["V", "2a", 0.3788, 0, 0.7864], ["Mo", "2a", 0.1889, 0, 0.8064], ["O", "2a", 0.0019, 0, 0.3804], ["O", "2a", 0.0907, 0, 0.891], ["O", "2a", 0.1891, 0, 0.3983], ["O", "2a", 0.2881, 0, 0.8865], ["O", "2a", 0.3781, 0, 0.4059], ["O", "2a", 0.4812, 0, 0.9015], ["O", "2a", 0.6897, 0, 0.9081], ["O", "2a", 0.8983, 0, 0.8864]], "relaxed_in": "r²SCAN+rVV10", "starting_structure": "a calculated one from the Alexandria database"}, "values": {"largest_r_pm_per_V": null, "largest_n3r_pm_per_V": null, "largest_n3r_over_the_permittivity_along_the_field_pm_per_V": null, "largest_electrons_part_pm_per_V": 1.55, "refractive_indices_for_light_polarised": {"at θ = 4° from z and φ = 0° from x": 1.983, "along b": 2.543, "at θ = 86° from z and φ = 180° from x": 2.608}}, "ground_state": {"method": "r²SCAN+rVV10", "program": "dft", "energy_above_hull_meV_per_atom": 31, "magnetic_order": "none"}, "notes_on_the_results": {"notes": ["No r is given. A vibration at Γ is imaginary, at 117i cm⁻¹, so in r²SCAN+rVV10 the crystal would distort, unless zero-point motion or heat holds it. The ions' response is given only at a minimum. That vibration's kinetic energy is 60% Mo and 33% O. Moving the atoms along the vibration at 117i cm⁻¹ would lower the space group to P1."]}, "run_times": {"this_property": ["r²SCAN DFPT Raman tensors and χ⁽²⁾ with their ground state (11 atoms, 64 k-points, further k-points of its own for the field's response): 99 s on 16 vCPUs (AMD EPYC).", "r²SCAN+rVV10 finite-difference Γ-point phonons with their ground state (11 atoms, 100 k-points): 75 s on 16 vCPUs (AMD EPYC).", "r²SCAN DFPT permittivity and Born charges with their ground state (11 atoms, 100 k-points, further k-points of its own for the field's response): 14 s on 16 vCPUs (AMD EPYC).", "Together these used 50 vCPU-minutes."]}}